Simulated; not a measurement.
{"formula": "RbNaCuBr4", "space_group": "P-1", "property": "relaxed structure and formation energy", "method": {"name": "r²SCAN+rVV10", "program": "dft"}, "notes": ["A learned potential took the relaxation's first steps, and DFT finished it. No distortion of lower symmetry was looked for, except any that an order of spins or orbitals brings, so the crystal may be unstable against one.", "The hull is built from a list of measured and predicted phases of these elements, in the same method. Most of those were relaxed by a learned potential and then loosely by DFT, which in a few left the potential's cell as it was.", "In our tests the cohesive energies of 22 transition metals missed by 0.4 eV per atom on average, and a compound carries its elements' errors in proportion.", "A label such as Br1 counts that element's sites, in the structure's order.", "The formation energy is relative to bcc Rb, bcc Na, fcc Cu and solid Br₂.", "Our list of phases has no other structure of this formula, so none was compared.", "Its gap is called direct or indirect in the zone of the magnetic cell, which is twice as large as the crystal's primitive cell and folds its bands.", "Without a U, the gap in r²SCAN+rVV10 of a compound with moments on an open d shell can be several times too narrow.", "r²SCAN+rVV10 can choose the wrong magnetic order, or give one to a crystal that really has none."], "structure": {"cell": {"a": 6.841, "b": 7.015, "c": 9.117, "alpha": 72.18, "beta": 89.96, "gamma": 88.64}, "sites": [["Rb", "2i", 0.2488, 0.2529, 0.4397], ["Na", "2i", 0.2323, 0.254, 0.9347], ["Cu", "2i", 0.2562, 0.7842, 0.8259], ["Br", "2i", 0.0059, 0.9816, 0.2233], ["Br", "2i", 0.2447, 0.5618, 0.0825], ["Br", "2i", 0.2541, 0.5985, 0.639], ["Br", "2i", 0.4955, 0.9799, 0.2207]], "relaxed_in": "r²SCAN+rVV10", "before_relaxation": {"source": "a calculated one from the Alexandria database", "space_group": "P2_1/m", "cell": {"a": 7.324, "b": 6.944, "c": 9.337, "beta": 107.34}, "sites": [["Rb", "2e", 0.2329, 0.25, 0.4345], ["Na", "2e", 0.2493, 0.25, 0.937], ["Cu", "2e", 0.7168, 0.25, 0.8222], ["Br", "2e", 0.9122, 0.25, 0.6501], ["Br", "2e", 0.9329, 0.25, 0.0724], ["Br", "4f", 0.4878, 0.5069, 0.7754]]}}, "values": {"formation_energy_eV_per_atom": -1.219, "energy_above_hull_meV_per_atom": 61, "cohesive_energy_eV_per_atom": 2.94, "band_gap_eV": 0.38, "gap_is_direct": false, "least_direct_gap_eV": 0.39, "density_g_per_cm3": 3.92, "volume_Å3_per_atom": 29.74, "magnetic_order": "antiferromagnetic", "kind_of_order_is_decided_in_this_method": true, "net_moment_μB_per_formula_unit": 0.0, "dimensions_of_bonding": 3, "is_polar": false, "nearest_neighbours_Å": {"Cu–Br": 2.35, "Na–Br": 2.88, "Rb–Br": 3.31}, "neighbours": {"Rb": "8 Br at 3.31 to 3.59 Å", "Na": "7 Br at 2.88 to 3.47 Å [1 more Br at 3.82 Å]", "Cu": "4 Br (2 at 2.35, 1 at 2.38 and 1 at 2.44 Å) [CuBr₄ tetrahedron, angles 96 to 115°]", "Br1 and Br4": "1 Cu at 2.35 Å, 2 Na at 3.01 to 3.24 Å and 2 Rb at 3.48 to 3.57 Å", "Br2": "1 Cu at 2.38 Å, 2 Na at 2.88 and 3.47 Å and 1 Rb at 3.31 Å", "Br3": "1 Cu at 2.44 Å, 1 Na at 3.03 Å and 3 Rb (1 at 3.45, 1 at 3.58 and 1 at 3.59 Å)"}, "shortest_distances_of_other_pairs_Å": {"Na–Cu": 3.55}, "lowest_mixture_of_other_formulas": [{"formula": "RbCuBr3", "space_group": "I4/mcm", "share_of_atoms": 0.714, "formation_energy_eV_per_atom": -1.071, "structure_is_from": "OQMD"}, {"formula": "NaBr", "space_group": "Fm-3m", "share_of_atoms": 0.286, "formation_energy_eV_per_atom": -1.8, "structure_is_from": "the Materials Project"}], "energy_above_that_mixture_meV_per_atom": 61}, "notes_on_the_results": {"notes": ["The crystal's relaxation began in space group P2_1/m with 14 atoms in the primitive cell, and didn't keep that symmetry.", "Through its 7 Br, Na shares edges with 3 Na and 3 Cu, and a corner with 1 Cu. Through its 4 Br, Cu shares edges with 3 Na, and a corner with 1 Na. That count leaves out Rb."], "on_the_method": {"known_error": "On compounds with a large volume per atom in our tests, it missed measured formation enthalpies by 0.06 eV per atom and volumes by 1.7% on average. Its competing phases and elements may have used any of our builds. Put on one zero, their energies agreed within 0.13 meV per atom in nine of ten, but about one magnetic run in fifty ended in another state."}}, "run_times": {"relaxation_and_ground_state": ["The learned potential PET-MAD, first guess at the structure, which DFT may not use (14 atoms): 14 s on 4 vCPUs (AMD EPYC).", "r²SCAN+rVV10 single point (14 atoms, 24 k-points, spin-polarised): 34 s on 4 vCPUs (Intel Xeon).", "r²SCAN+rVV10 single point, 18 runs: from 8 s (14 atoms, 72 k-points, light settings) to 35 s (14 atoms, 216 k-points, spin-polarised) on 16 vCPUs (Intel Xeon), summing to 5.7 min.", "r²SCAN+rVV10 relaxation, 3 runs (spin-polarised): from 18 s (14 atoms, 96 k-points, 2 steps) to 92 s (28 atoms, 30 k-points, 9 steps) on 16 vCPUs (Intel Xeon), summing to 2.3 min.", "r²SCAN+rVV10 single point with band energies, 3 runs (28 atoms, 48 k-points, spin-polarised): from 38 s (bands at 15 k-points) to 2.2 min (bands at 45 k-points) on 16 vCPUs (Intel Xeon), summing to 4.8 min.", "Together these used 3.5 vCPU-hours."]}}